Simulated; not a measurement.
{"formula": "Gd5Fe2B6", "space_group": "R-3m", "property": "surface energy and work function", "of": {"face": "(1 0 -1 1)", "terminations": ["Gd, with 2 B at 0.38 Å and Gd at 0.77 Å beneath it as cut", "Gd, with 2 B at 0.38 Å and Fe at 0.60 Å beneath it as cut"]}, "method": {"name": "r²SCAN on a slab", "program": "dft", "known_error": "In our r²SCAN tests on four faces of Fe and Ni, work functions were 0.25 to 1.0 eV too low, and Fe's mean surface energy matched measurement; other magnets' are untested."}, "notes": ["The slab was started in the crystal's magnetic order, and no other was tried at the face.", "The surface stress is rough: in our test on one face of a metal, it went from 0.8 to 1.9 N/m with the mesh and the thickness.", "The moments are sizes, for each element's outermost atoms, however deep those lie. Each is within a sphere whose radius is about 0.4 of its atom's shortest bond, so a change in that bond at the face changes the value by that alone.", "The slab's two sides differ, so its energy and stress are their means, and any pair of numbers is in the order of the terminations.", "The slab is bare and stoichiometric. A learned potential (PET-OMat, with Tb for Gd) chose its cut and starting positions, from which r²SCAN relaxed it, with its middle held. A reconstruction may have been missed, and no other thickness was tried.", "The remaining notes are on the crystal's structure and ground state.", "r²SCAN can give a metal moments that are too large, or that the real one lacks, and can choose the wrong order."], "structure": {"cell": {"a": 5.421, "c": 23.984}, "sites": [["Gd", "3a", 0, 0, 0], ["Gd", "6c", 0, 0, 0.2501], ["Gd", "6c", 0, 0, 0.4165], ["Fe", "6c", 0, 0, 0.1196], ["B", "18g", 0.333, 0, 0.5]], "relaxed_in": "r²SCAN", "starting_structure": "a calculated one from the Open Quantum Materials Database", "slab": {"atoms": 39, "thickness_A": 13.8, "surface_cell": {"a": 5.42, "b": 8.59, "gamma": 108.4}}}, "values": {"mean_surface_energy_J_per_m2": 1.62, "work_function_eV": [2.35, 2.67], "mean_tensile_surface_stress_averaged_over_directions_N_per_m": 1.5, "outer_atoms_move_out_from_slab_middle_A": [{"Gd": 0.23}, {"Gd": 0.15}], "moment_within_spheres_of_topmost_atoms_μB": [{"Gd": 7.09, "Fe": 1.74}, {"Gd": 7.14, "Fe": 2.43}], "their_moment_within_spheres_in_the_crystal_μB": [{"Gd": 7.15, "Fe": 1.71}, {"Gd": 7.15, "Fe": 1.71}]}, "ground_state": {"method": "r²SCAN", "program": "dft", "energy_above_hull_meV_per_atom": 0, "magnetic_order": "ferrimagnetic"}, "notes_on_the_results": {"notes": ["The cut breaks 18.1 Gd–Gd (3.13 to 3.71 Å), 13.6 Gd–B (2.70 Å), 11.3 Gd–Fe (3.25 Å), 4.5 B–B (1.81 Å) and 4.5 Fe–B (2.13 Å) bonds per nm², for the two new faces together.", "Another cut of this face gives 1.6 J/m²."]}, "run_times": {"this_property": ["The learned potential PET-OMat, first guess at the structure, which DFT may not use (13 atoms): 9 s on 4 vCPUs (AMD EPYC).", "The learned potential PET-OMat, screening and relaxations of candidate slabs, 3 runs (at most 96 atoms): from 78 s (1 face) to 5.8 min (14 faces) on 16 vCPUs (AMD EPYC), summing to 8.5 min.", "r²SCAN relaxation in a fixed cell, 5 runs (spin-polarised, cell with vacuum): from 88 s (26 atoms, 49 k-points, 5 steps) to 14 min (78 atoms, 20 k-points, 7 steps) on 16 vCPUs, summing to 38 min.", "r²SCAN relaxation in a fixed cell (78 atoms, 20 k-points, spin-polarised, cell with vacuum, 11 steps): 30 min on 32 vCPUs (Intel Xeon).", "r²SCAN single point, 12 runs (spin-polarised): from 64 s (13 atoms, 900 k-points) to 26 min (78 atoms, 35 k-points, cell with vacuum) on 16 vCPUs, summing to 1.7 h.", "Together these used 55 vCPU-hours.", "These runs were for 6 cuts of its faces together."]}}